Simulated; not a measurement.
{"formula": "Ba6ZrS8", "space_group": "Fm-3m", "property": "refractive index and optical absorption", "method": {"name": "r²SCAN+rVV10 by independent particles, moved to HSE06's gap, without excitons, local fields, phonons or spin–orbit coupling", "program": "dft", "known_error": "In our tests on 54 crystals with direct gaps over 1.2 eV, it missed the refractive index measured below the gap by 3% on average, while Abbe numbers were about a quarter too high, and absorption near the edge was often only half the measured."}, "notes": ["The onsets share the error of HSE06's gap. In our tests on 150 semiconductors to which it gave 1 to 4 eV, HSE06 missed the measured gap by 0.3 eV on average, and was up to about 1 eV too narrow in ionic ones.", "The remaining notes are on the crystal's structure and ground state.", "The gap in r²SCAN+rVV10 is typically 20 to 30% too narrow, by our tests."], "structure": {"cell": {"a": 12.519}, "sites": [["Ba", "24d", 0, 0.25, 0.25], ["Zr", "4a", 0, 0, 0], ["S", "8c", 0.25, 0.25, 0.25], ["S", "24e", 0.2103, 0, 0]], "relaxed_in": "r²SCAN+rVV10", "starting_structure": "a calculated one, made by putting other elements into a structure from the Materials Project or the Crystallography Open Database and relaxing it with the learned potential PET-OMat"}, "values": {"refractive_index_at_long_wavelengths": 2.15, "electronic_permittivity": 4.62, "refractive_index_at_589_nm": 2.27, "abbe_number": 12, "onset_of_direct_absorption_at_1_per_μm_eV": 3.26, "onset_above_band_gap_eV": 0.1, "onset_of_direct_absorption_at_10_per_μm_eV": 3.52, "direct_absorption_at_589_nm_per_μm": 0, "efficiency_of_an_ideal_solar_cell_0.5_μm_thick_by_direct_absorption_percent": 2.5}, "ground_state": {"method": "r²SCAN+rVV10", "program": "dft", "energy_above_hull_meV_per_atom": 46, "magnetic_order": "none"}, "notes_on_the_results": {"notes": ["Every transition is moved up by 0.61 eV, which makes the least direct gap 3.16 eV, as in HSE06. That is also its band gap.", "The transition across r²SCAN+rVV10's least direct gap, at Γ, is weak: its Kane energy 2|p|²/m is 0.20 eV, as a mean over polarisations. Several states lie at each end, and the Kane energy is summed over those at one end. The first transition at that point whose mean Kane energy is 1 eV or more lies 0.19 eV higher.", "Up to 10 eV, the mean ε₂, smoothed, has peaks of 4.6 at 4.1 eV and 7.6 at 7.7 eV.", "Sunlight (AM1.5G) offers 1.2 mA/cm² above the band gap of 3.16 eV, of which a film 500 nm thick on a mirror, with no reflection at its front, absorbs 1.0. With only the radiative loss of a perfect absorber with that gap, a film's efficiency would be 2.5%."]}, "run_times": {"this_property": ["HSE06 single point with band energies (15 atoms, 3×3×3 k-mesh, bands at 3 k-points): 29 s on 16 vCPUs (AMD EPYC).", "r²SCAN+rVV10 single point with independent-particle optics, 2 runs (15 atoms, 4×4×4 k-mesh): 28 s (1 k-point for the optics, 70 empty bands) and 11 min (120 empty bands) on 4 vCPUs (AMD EPYC).", "Together these used 54 vCPU-minutes."]}}